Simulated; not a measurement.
{"formula": "CaPtBr5", "space_group": "C2/c", "property": "relaxed structure and formation energy", "method": {"name": "r²SCAN+rVV10", "program": "dft"}, "notes": ["A learned potential took the relaxation's first steps, and DFT finished it. No distortion of lower symmetry was looked for, except any that an order of spins or orbitals brings, so the crystal may be unstable against one.", "The values with spin–orbit coupling rest on a further run, with no atom moved. All the others leave it out.", "The hull is built from a list of measured and predicted phases of these elements, in the same method. Most of those were relaxed by a learned potential and then loosely by DFT, which in a few left the potential's cell as it was.", "In our tests the cohesive energies of 22 transition metals missed by 0.4 eV per atom on average, and a compound carries its elements' errors in proportion.", "A label such as Br1 counts that element's sites, in the structure's order.", "The formation energy is relative to fcc Ca, fcc Pt and solid Br₂.", "Our list of phases has no other structure of this formula, so none was compared."], "caution": "Some of these results are doubtful; see the notes after them.", "structure": {"cell": {"a": 9.52, "b": 9.25, "c": 9.842, "beta": 110.17}, "sites": [["Ca", "4e", 0, 0.0598, 0.25], ["Pt", "4c", 0.25, 0.25, 0], ["Br", "4e", 0, 0.7488, 0.25], ["Br", "8f", 0.0795, 0.3208, 0.1266], ["Br", "8f", 0.2065, -0.0064, 0.0437]], "relaxed_in": "r²SCAN+rVV10", "before_relaxation": {"source": "a calculated one from the Alexandria database", "space_group": "C2/c", "cell": {"a": 9.686, "b": 9.946, "c": 9.891, "beta": 110.85}, "sites": [["Ca", "4e", 0, 0.0545, 0.25], ["Pt", "4c", 0.25, 0.25, 0], ["Br", "4e", 0, 0.7618, 0.25], ["Br", "8f", 0.0831, 0.3023, 0.1333], ["Br", "8f", 0.2156, 0.0065, 0.0407]]}}, "values": {"formation_energy_eV_per_atom": -1.125, "energy_above_hull_meV_per_atom": 44, "cohesive_energy_eV_per_atom": 3.37, "band_gap_eV": 0.0, "states_at_fermi_level_per_eV_per_atom": 0.1, "unenhanced_sommerfeld_coefficient_mJ_per_K2_per_mol_of_atoms": 0.24, "density_g_per_cm3": 5.18, "volume_Å3_per_atom": 29.05, "magnetic_order": "none", "formation_energy_with_spin_orbit_eV_per_atom": -1.118, "band_gap_with_spin_orbit_eV": 0.0, "states_at_fermi_level_with_spin_orbit_per_eV_per_atom": 0.11, "dimensions_of_bonding": 3, "is_polar": false, "nearest_neighbours_Å": {"Pt–Br": 2.45, "Ca–Br": 2.88}, "neighbours": {"Ca": "7 Br (1 at 2.88, 4 at 2.92 and 2 at 3.33 Å)", "Pt": "6 Br (2 at 2.45, 2 at 2.47 and 2 at 2.77 Å)", "Br1": "2 Pt at 2.77 Å and 1 Ca at 2.88 Å", "Br2": "1 Pt at 2.45 Å and 1 Ca at 2.92 Å", "Br3": "1 Pt at 2.47 Å and 2 Ca at 2.92 and 3.33 Å"}, "shortest_distances_of_other_pairs_Å": {"Ca–Pt": 3.99}, "lowest_mixture_of_other_formulas": [{"formula": "PtBr3", "space_group": "R-3", "share_of_atoms": 0.571, "formation_energy_eV_per_atom": -0.322, "structure_is_from": "the Materials Project"}, {"formula": "CaBr2", "space_group": "R-3m", "share_of_atoms": 0.429, "formation_energy_eV_per_atom": -2.298, "structure_is_from": "Alexandria"}], "energy_above_that_mixture_meV_per_atom": 44}, "notes_on_the_results": {"notes": ["The states at the Fermi level are averaged over about 0.1 eV. Its bands overlap so little that this average may be what gives it most of them, so they and the Sommerfeld coefficient are only rough.", "Through its 7 Br, Ca shares edges with 2 Ca and 4 Pt. Through its 6 Br, Pt shares edges with 4 Ca, and corners with 2 Pt (Pt–Br–Pt 180°).", "The CaBr₂ in the mixture lies 7 meV per atom below a measured form, which is in space group Pnnm (COD 4031227).", "Weak moments appear on a coarse mesh of k-points, but not on the finest. That is from parallel spins. Another start keeps up to 0.16 μB on an atom in its final run, but isn't counted as lower.", "It has no gap, as the valence and conduction bands overlap, by at least 0.08 eV.", "With spin–orbit coupling it has no gap, as the valence and conduction bands overlap by at least 0.08 eV. Without it there is none, as they overlap by at least 0.08 eV. The two overlaps come from different k-points, so a change in them needn't all be the coupling's.", "Its bands, in r²SCAN+rVV10, touch or overlap only slightly, and that functional can close a real gap."], "on_the_method": {"known_error": "On compounds with a large volume per atom in our tests, it missed measured formation enthalpies by 0.06 eV per atom and volumes by 1.7% on average. Its competing phases and elements may have used any of our builds. Put on one zero, their energies agreed within 0.13 meV per atom in nine of ten, but about one magnetic run in fifty ended in another state."}}, "run_times": {"relaxation_and_ground_state": ["The learned potential PET-MAD, first guess at the structure, which DFT may not use (14 atoms): 16 s on 4 vCPUs (AMD EPYC).", "r²SCAN+rVV10 single point, 15 runs (spin-polarised): from 6 s (14 atoms, 50 k-points, light settings) to 45 s (56 atoms, 12 k-points, light settings) on 16 vCPUs (Intel Xeon), summing to 5.3 min.", "r²SCAN+rVV10 single point (14 atoms, 48 k-points, light settings): 22 s on 4 vCPUs (Intel Xeon).", "r²SCAN+rVV10 relaxation, 2 runs (14 atoms, 96 k-points, spin-polarised, 7 steps): 21 to 22 s each on 16 vCPUs (Intel Xeon).", "r²SCAN+rVV10 single point (14 atoms, 96 k-points, spin-polarised): 2.8 min on 16 vCPUs (Intel Xeon).", "r²SCAN+rVV10 single point with band energies, 2 runs (14 atoms, 128 k-points): 13 s (bands at 40 k-points) and 17 s (bands at 184 k-points) on 16 vCPUs (Intel Xeon).", "r²SCAN+rVV10 single point with density of states (14 atoms, 48 k-points, 384-point k-mesh for the density of states): 11 s on 16 vCPUs (Intel Xeon).", "r²SCAN+rVV10+SOC single point with density of states (14 atoms, 48 k-points, 384-point k-mesh for the density of states): 43 s on 16 vCPUs (Intel Xeon).", "r²SCAN+rVV10+SOC single point with band energies (14 atoms, 48 k-points, bands at 10 k-points): 16 s on 16 vCPUs (Intel Xeon).", "Together these used 2.8 vCPU-hours."]}}